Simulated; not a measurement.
{"formula": "MgRuGe", "space_group": "Pnma", "property": "orbital make-up of the electronic states", "method": {"name": "r²SCAN, with Löwdin's projections of the states", "program": "our DFT code", "known_error": "In our tests on 61 crystals, our DFT code and VASP agreed within 0.05 eV on a centre and 1 point on a share nine times in ten, but another choice of orbitals often changes a share by 10 to 60% of itself, and typically moves a centre by 0.1 eV, or by 0.3 for an early metal's d and 0.7 for a metal's p."}, "notes": ["Our DFT code projects the states on free atoms' orbitals, made orthogonal by Löwdin's method, and our own script averages over energy, so counts and shares are approximate.", "A shell's centre is the mean energy of the middle 80% of its filled states, over all its element's atoms, and its marks are the means around their 10% and 90% points. Its count includes its share of the bonds, so a formally empty shell has one too.", "Energies are from the Fermi level, and states are counted down to −12 eV, or −17 for Ge 4s and Ge 4p. A shell may have gaps between its marks, so its centre is a mean and needn't be a level. Weight in a distant band can pull a mark far out, and the centre too.", "Densities of states are of both spins, and are converged to about 5%, except beside narrow peaks and in dips. Those at the Fermi level are averaged over about 0.1 eV, so beside a steep edge they take in its tail.", "The rest of the states lies in shells that aren't named, such as most elements' outer s, or in no orbital, as between the atoms. Most metals' empty p shells aren't projected on, so their neighbours' counts and shares take in part of that weight."], "structure": {"cell": {"a": 6.759, "b": 4.044, "c": 7.142}, "sites": [["Mg", "4c", 0.0117, 0.25, 0.1664], ["Ru", "4c", 0.1525, 0.25, 0.5483], ["Ge", "4c", 0.2936, 0.25, 0.8665]], "relaxed_in": "r²SCAN", "starting_structure": "a calculated one from the Alexandria database"}, "values": {"filled_shells": {"Ru 4d": {"electrons_per_atom": 7.7, "centre_eV": -2.12, "lower_mark_eV": -4.5, "upper_mark_eV": -0.6}, "Ge 4s": {"electrons_per_atom": 1.5, "centre_eV": -9.21, "lower_mark_eV": -10.2, "upper_mark_eV": -5.2}, "Ge 4p": {"electrons_per_atom": 3.2, "centre_eV": -3.54, "lower_mark_eV": -5.3, "upper_mark_eV": -1.1}}, "states_at_the_fermi_level_per_eV_per_atom": 0.41, "mean_states_per_eV_per_atom_in_ranges_from_the_fermi_level": {"−1.5 to 0 eV": 0.89, "−0.3 to 0 eV": 0.52, "0 to 0.3 eV": 0.31, "0 to 1.5 eV": 0.34}, "shares_at_the_fermi_level_percent": {"Ru 4d": 60, "Ge 4p": 21, "Ge 4s": 4, "the rest": 15}, "states_at_the_fermi_level_per_eV_per_atom_of_its_element": {"Ru 4d": 0.73, "Ge 4s": 0.05, "Ge 4p": 0.26}}, "ground_state": {"method": "r²SCAN", "program": "our DFT code", "energy_above_hull_meV_per_atom": 38, "magnetic_order": "none"}, "notes_on_the_results": {"notes": ["Within 1.5 eV of the Fermi level the density of states, per eV and atom and averaged over about 0.1 eV, is highest (1.24) at −1.30 eV. It stays above half of that from −1.93 to −0.23 eV, which reaches beyond those 1.5 eV. Within 1.5 eV of the Fermi level it is lowest (0.22) at the upper end of that range.", "The remaining notes are on the crystal's structure and ground state.", "The crystal lies 38 meV per atom above another structure of this formula, one from OQMD in space group P4/nmm."]}, "run_times": {"this_property": ["Our DFT code, r²SCAN single point with density of states (12 atoms, 270 k-points, 1,440-point k-mesh for the density of states): 25 s on 16 vCPUs (Intel Xeon)."]}}